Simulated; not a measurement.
{"formula": "Ni5Al", "space_group": "Cmmm", "property": "orbital make-up of the electronic states", "method": {"name": "r²SCAN, with Löwdin's projections of the states", "program": "our DFT code", "known_error": "In our tests on 61 crystals, our DFT code and VASP agreed within 0.05 eV on a centre and 1 point on a share nine times in ten, but another choice of orbitals often changes a share by 10 to 60% of itself, and typically moves a centre by 0.1 eV, or by 0.3 for an early metal's d and 0.7 for a metal's p."}, "notes": ["Our DFT code projects the states on free atoms' orbitals, made orthogonal by Löwdin's method, and our own script averages over energy, so counts and shares are approximate.", "A shell's centre is the mean energy of the middle 80% of its filled states, over all its element's atoms, and its marks are the means around their 10% and 90% points. Its count includes its share of the bonds, so a formally empty shell has one too.", "Energies are from the Fermi level, and states are counted down to −12 eV, or −17 for Al 3p. A shell may have gaps between its marks, so its centre is a mean and needn't be a level. Weight in a distant band can pull a mark far out, and the centre too.", "Densities of states are of both spins, and are converged to about 5%, except beside narrow peaks and in dips. Those at the Fermi level are averaged over about 0.1 eV, so beside a steep edge they take in its tail.", "The rest of the states lies in shells that aren't named, such as most elements' outer s, or in no orbital, as between the atoms. Most metals' empty p shells aren't projected on, so their neighbours' counts and shares take in part of that weight.", "The remaining notes are on the crystal's structure and ground state.", "r²SCAN can give a metal moments that are too large, or that the real one lacks, and can choose the wrong order."], "caution": "The crystal's structure or ground state is in some doubt; see the notes after the results.", "structure": {"cell": {"a": 3.527, "b": 10.493, "c": 3.506}, "sites": [["Ni", "2a", 0, 0, 0], ["Ni", "4i", 0, 0.3309, 0], ["Ni", "4j", 0, 0.1672, 0.5], ["Al", "2c", 0.5, 0, 0.5]], "relaxed_in": "r²SCAN", "starting_structure": "a calculated one from the Alexandria database"}, "values": {"filled_shells": {"Ni 3d": {"electrons_per_atom": 8.8, "centre_eV": -2.14, "lower_mark_eV": -4.0, "upper_mark_eV": -0.7}, "Al 3p": {"electrons_per_atom": 2.5, "centre_eV": -4.38, "lower_mark_eV": -7.3, "upper_mark_eV": -1.7}}, "states_at_the_fermi_level_per_eV_per_atom": 0.65, "mean_states_per_eV_per_atom_in_ranges_from_the_fermi_level": {"−1.5 to 0 eV": 1.81, "−0.3 to 0 eV": 0.89, "0 to 0.3 eV": 0.76, "0 to 1.5 eV": 0.51}, "shares_at_the_fermi_level_percent": {"Ni 3d": 87, "Al 3p": 4, "the rest": 9}, "states_at_the_fermi_level_per_eV_per_atom_of_its_element": {"Ni 3d": 0.68, "Al 3p": 0.15}}, "ground_state": {"method": "r²SCAN", "program": "our DFT code", "energy_above_hull_meV_per_atom": 17, "magnetic_order": "ferromagnetic"}, "notes_on_the_results": {"notes": ["Within 1.5 eV of the Fermi level the density of states, per eV and atom and averaged over about 0.1 eV, is highest (2.75) at −0.90 eV. Within 1.5 eV of the Fermi level it is lowest (0.33) at +1.10 eV.", "The remaining notes are on the crystal's structure and ground state.", "Learned potentials relaxed some other structures of this formula and put them higher, and DFT didn't calculate them, so one may still be lower."]}, "run_times": {"this_property": ["Our DFT code, r²SCAN single point with density of states (6 atoms, 1,210 k-points, 7,600-point k-mesh for the density of states, spin-polarised): 48 s on 16 vCPUs (AMD EPYC)."]}}